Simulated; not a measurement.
{"subject": "A step of wet etching: the Ga–O bond of Ga(OH)₂(H₂O)–OGa(OH)₂(H₂O), attacked in water by HBr, with 3 further water molecules", "context": "The cluster is a free molecule that stands for one site of Ga₂O₃, with no lattice to hold it. A metal starts with at most four neighbours here, fewer than it has in many solids, and so may react far more easily than its film. Its levels include its uptake of water, which is taken to be fast, so they aren't like for like with a nonmetal's. It can take up only the case's own few waters, which it shares with any second metal, so it may still have too few. The etchant is met in hydrobromic acid. Clusters and etchants are crossed systematically, so this needn't be a workable etch, and one step's rate isn't a film's etch rate.", "cluster_smiles": "[OH][Ga]([OH])(<-[OH2])[O:2][Ga:1]([OH])([OH])<-[OH2]", "etchant_smiles": "[BrH:3]", "numbered_atoms": "1 is the centre, 2 leaves it, and 3 or an atom like it attacks. Protons on N, O, S and halogens are free to move, so the names are of the starting forms.", "total_charge": 0, "method": {"search": "A learned potential (OrbMol-v2), with a correction for the solvent that we fitted to DFT, searched at random for the complexes, intermediates and saddles, with protons passing directly or by way of the other molecules. It kept only paths on which the named etchant breaks the named bond, though a water may bind the centre too, and which leave the cluster's other bonds whole. So an attack by another of the molecules, on another bond or on a capping group may be faster. It also left out structures with a further bridge to a metal, which can be much lower. Most of that search ran on a quicker network that we taught to copy the potential, which then refined the lowest. A second search tried more of the waters on each metal, and other ways of sharing them and their protons, at the minima and saddles of the likelier paths, and a third did so again at those that then seemed to decide the barrier. DFT converged those that seemed clearly lower, and ωB97M-V chose among them. B3LYP-D4 binds each of a metal's ligands about 10 kJ/mol more weakly than ωB97M-V. That, and its liking for H₃O⁺, were then allowed for in choosing those forms, the paths and the side wells. All structures are closed shells, so no path by way of radicals, or of the solid's own electrons and holes, was searched.", "structures_and_vibrations": "B3LYP-D4 in PySCF, in a C-PCM continuum of water with SMD's radii (but at least 2 Å for metals), then converged the lowest candidates, followed each saddle downhill to both its ends by relaxations in short steps, and gave the vibrations, by differences of its forces. Its basis is def2-SVP on H to F, and def2-TZVP on heavier atoms without the main groups' f functions, with diffuse functions on N, chalcogens and halogens. Every structure, vibration and energy here is from DFT or beyond. ", "energies": "Final energies are single points by PySCF, in the def2-TZVPD basis with density fitting, in SMD's continuum of water at 25 °C, with SMD18's radii for Br and I and at least 2 Å for each metal. Elements past Kr have def2's scalar-relativistic core potentials, and there is no other relativity, no spin–orbit coupling and no counterpoise correction. The second continuum is C-PCM, with 1.2 times the van der Waals radii (1.32 Å for H, and at least 2.4 Å for metals) and no surface tensions. The values in a vacuum are on the same structures. There most ions with two or more negative charges don't bind their last electrons, which only the basis holds in. CCSD(T) is a composite estimate of its basis limit in a vacuum, with ωB97M-V's solvation energy added: Hartree–Fock in quadruple zeta, MP2's correlation extrapolated from triple and quadruple zeta (both by PySCF), and Psi4's DLPNO-CCSD(T) less its local MP2 in triple zeta, with its normal cut-offs, but for a tight one on pairs and looser ones on triples. The bases are jun-cc-pV(n+d)Z for H, B to F and Al to Cl, cc-pwCVnZ for the d block, and aug-cc-pwCVnZ less its highest diffuse shell for the heavier p block, with core potentials from Cu on. The d block's outer cores and the heavier p block's d shells are correlated, and other cores are frozen. On 14 small reactions of ours, the local approximation was 0.014 eV (0.6% of their mean size) from canonical CCSD(T) on average, and at most 0.04 eV (3%), and bound every complex a little too weakly.", "charges_and_bond_orders": "Charges, Wiberg's bond orders (both in intrinsic atomic orbitals) and frontier levels are ωB97M-V's in SMD. Atoms are numbered by their lines in that point's own structure, and angles are in degrees.", "free_energies": "A free energy adds to each method's energy the zero-point and thermal terms of a rigid rotor and harmonic oscillator, with Grimme's free-rotor entropy for soft modes, at 1 mol/L. Each state is the lowest arrangement that was found for it, with no symmetry number or entropy of conformers, so values are for one bond. Changes of conformer and of hydrogen bonds, the moves of protons away from an intermediate's centre or within the reactants' and products' complexes, and a metal's uptake of water are all taken to be fast.", "barriers_and_rates": "The barrier is the largest rise in free energy along the path, from the separate reactants, their complex, or any intermediate that is reached before that rise's top. B3LYP-D4, with estimated thermal terms, judges which minima off the path are so reached. But where such a minimum seemed deep enough to raise the barrier, and its way in lay within about 30 kJ/mol of that top, ωB97M-V at 25 °C settles it for all methods. Every method's barrier is along the path that is lowest by ωB97M-V, which needn't be its own lowest. Rates are Eyring's, with no tunnelling or recrossing. The continuum is that of pure water at 25 °C at every temperature, which is a rough stand-in for a hot or concentrated bath, and its own entropy is counted in the energy. Bringing molecules together costs a gas's entropy here, so a barrier from the separate reactants probably grows too fast with temperature, by roughly 15 kJ/mol in 100 K, and these rates give no reliable activation energy."}, "known_errors": "These calculations missed their check against measurements, in every method. On 31 measured rates of molecules in water, ωB97M-V's barriers are 13 kJ/mol (17%) off on average, which is over a hundredfold in rate. It orders 49 of 53 clearly different pairs of molecules' rates rightly, but its differences are about as far off as the measured ones are large. Against 19 etch rates of Si, Ge and their compounds, each taken as one site's barrier, it's 27 kJ/mol (30%) off, and orders only 16 of 21 clear pairs rightly, so it doesn't predict selectivities. Its 22 activation energies are 30 kJ/mol (51%) too low on average. No molecule tested an oxidation, fluoride's attack on Si, or any bond of Si or Ge but Si–O, and nothing tested HfO₂, ZrO₂, a low-k film or any III–V compound but AlN. For metals, ωB97M-V's barriers are 15 kJ/mol (29%) too low on average for eight exchanges on dissolved Al and Ga. Against nine etch rates of metals' oxides they are 44 (54%) too low, and order only 8 of 14 clear pairs rightly. In our own tests, three new searches in place of the one, with an earlier and less thorough way of following them up, moved 102 barriers by 4 kJ/mol (6%) on average, 13 of them by over 10, and by at most 26. Converging and vibrating the structures again in a triple-zeta basis on every atom moved 21 smaller cases' barriers by 1.2 kJ/mol (1.4%) on average, and by at most 4. The forces leave out the grid's response. Adding it, on a finer grid, moved 34 structures' free energies by 0.3 kJ/mol on average (0.4% of a typical barrier), and by at most 3.", "separate_reactants": {"about": "The zero of every level is the cluster alone at 1 mol/L, and the etchant together with its waters at 1 mol/L, each in the continuum. That leaves out the coming together of Br⁻ and H₃O⁺ from a dilute bath, whose free energy is +25 kJ/mol by ωB97M-V at 1 mol/L, from three waters round each. The cluster's form has OH(Ga) and OH(Ga)(Ga) in place of the named form's O(Ga)(Ga) and OH₂(Ga), since none was found that is clearly lower by ωB97M-V. Its metal has taken up no more water there, so the other levels include any that it then binds.", "cluster": {"centre": "Ga6", "centre's_charge": 1.41, "centre's_neighbours": [{"atoms": "Ga6–O5", "group": "OH(Ga), which leaves", "length_ang": 1.939, "bond_order": 0.45, "charge": -0.82, "hydrogen_bonds_accepted": 0}, {"atoms": "Ga6–O7", "group": "OH", "length_ang": 1.832, "bond_order": 0.71, "charge": -0.93, "hydrogen_bonds_accepted": 0, "angle_from_the_leaving_atom": 109}, {"atoms": "Ga6–O8", "group": "OH", "length_ang": 1.834, "bond_order": 0.71, "charge": -0.94, "hydrogen_bonds_accepted": 0, "angle_from_the_leaving_atom": 111}, {"atoms": "Ga6–O9", "group": "OH", "length_ang": 1.877, "bond_order": 0.58, "charge": -0.85, "hydrogen_bonds_accepted": 1, "angle_from_the_leaving_atom": 97}], "highest_filled_eV": -10.924, "lowest_empty_eV": 0.273}, "etchant_with_its_waters": {"molecules": "Br⁻ + H₃O⁺ + 2 H₂O", "highest_filled_eV": -9.061}}, "mechanism": "binding first: the metal takes a new group, beside its waters or in place of one, and the bond breaks afterwards", "lowest_path_found": [{"point": "the reactants' complex", "molecules": "Ga₂H₁₃O₉⁺ + Br⁻ + H₂O", "free_energy_at_25_C_kJ_per_mol": {"ωB97M-V": -41.4, "PBE0-D3(BJ)": -27.6, "r²SCAN-D4": -40.4, "LC-ωPBE-D3(BJ)": -30.0, "ωB97M-V in C-PCM": -56.8}, "energy_without_thermal_terms_by_ωB97M-V_kJ_per_mol": -120.0, "centre": "Ga6", "centre's_charge": 1.32, "centre's_neighbours": [{"atoms": "Ga6–O5", "group": "OH(Ga), which leaves", "length_ang": 1.963, "bond_order": 0.45, "charge": -0.82, "hydrogen_bonds_accepted": 0}, {"atoms": "Ga6–O7", "group": "OH₂", "length_ang": 2.057, "bond_order": 0.36, "charge": -0.7, "hydrogen_bonds_accepted": 0, "angle_from_the_leaving_atom": 88}, {"atoms": "Ga6–O8", "group": "OH", "length_ang": 1.87, "bond_order": 0.65, "charge": -0.95, "hydrogen_bonds_accepted": 0, "angle_from_the_leaving_atom": 177}, {"atoms": "Ga6–O9", "group": "OH₂", "length_ang": 2.056, "bond_order": 0.36, "charge": -0.7, "hydrogen_bonds_accepted": 0, "angle_from_the_leaving_atom": 88}, {"atoms": "Ga6–O11", "group": "OH₂", "length_ang": 2.053, "bond_order": 0.36, "charge": -0.7, "hydrogen_bonds_accepted": 0, "angle_from_the_leaving_atom": 89}, {"atoms": "Ga6–O12", "group": "OH₂", "length_ang": 2.087, "bond_order": 0.34, "charge": -0.68, "hydrogen_bonds_accepted": 0, "angle_from_the_leaving_atom": 88}]}, {"point": "saddle 1", "what": "Between the two ends of its descents, Ga6–Br10 forms and H16 moves from O4 to O7.", "unstable_mode_per_cm": "609i", "that_mode_mostly_changes": ["O4–H16", "O7–H16"], "free_energy_at_25_C_kJ_per_mol": {"ωB97M-V": -29.8, "PBE0-D3(BJ)": -13.3, "r²SCAN-D4": -32.0, "LC-ωPBE-D3(BJ)": -15.2, "ωB97M-V in C-PCM": -45.7}, "energy_without_thermal_terms_by_ωB97M-V_kJ_per_mol": -104.2, "centre": "Ga6", "centre's_charge": 1.24, "centre's_neighbours": [{"atoms": "Ga6–O5", "group": "OH(Ga), which leaves", "length_ang": 1.92, "bond_order": 0.48, "charge": -0.81, "hydrogen_bonds_accepted": 0}, {"atoms": "Ga6–O7", "group": "OH₂", "length_ang": 1.956, "bond_order": 0.45, "charge": -0.79, "hydrogen_bonds_accepted": 0, "angle_from_the_leaving_atom": 90}, {"atoms": "Ga6–O8", "group": "OH", "length_ang": 1.869, "bond_order": 0.6, "charge": -0.89, "hydrogen_bonds_accepted": 1, "angle_from_the_leaving_atom": 109}, {"atoms": "Ga6–O9", "group": "OH", "length_ang": 1.836, "bond_order": 0.72, "charge": -0.92, "hydrogen_bonds_accepted": 0, "angle_from_the_leaving_atom": 121}, {"atoms": "Ga6–Br10", "group": "Br", "length_ang": 2.928, "bond_order": 0.36, "charge": -0.65, "hydrogen_bonds_accepted": 1, "angle_from_the_leaving_atom": 84}], "other_changing_bonds": [{"atoms": "O4–H16", "length_ang": 1.226, "bond_order": 0.4}, {"atoms": "O7–H16", "length_ang": 1.19, "bond_order": 0.44}]}, {"point": "intermediate 1", "what": "an intermediate with the bond whole, and a new group other than water on the metal", "molecules": "Ga₂H₇O₆Br + 4 H₂O", "free_energy_at_25_C_kJ_per_mol": {"ωB97M-V": -43.6, "PBE0-D3(BJ)": -48.3, "r²SCAN-D4": -46.8, "LC-ωPBE-D3(BJ)": -42.9, "ωB97M-V in C-PCM": -55.4}, "energy_without_thermal_terms_by_ωB97M-V_kJ_per_mol": -117.4, "centre": "Ga6", "centre's_charge": 1.17, "centre's_neighbours": [{"atoms": "Ga6–O5", "group": "OH(Ga), which leaves", "length_ang": 1.903, "bond_order": 0.49, "charge": -0.83, "hydrogen_bonds_accepted": 0}, {"atoms": "Ga6–O7", "group": "OH", "length_ang": 1.845, "bond_order": 0.66, "charge": -0.89, "hydrogen_bonds_accepted": 1, "angle_from_the_leaving_atom": 104}, {"atoms": "Ga6–O9", "group": "OH", "length_ang": 1.847, "bond_order": 0.65, "charge": -0.87, "hydrogen_bonds_accepted": 1, "angle_from_the_leaving_atom": 109}, {"atoms": "Ga6–Br10", "group": "Br", "length_ang": 2.372, "bond_order": 0.87, "charge": -0.38, "hydrogen_bonds_accepted": 0, "angle_from_the_leaving_atom": 106}]}, {"point": "saddle 2", "what": "Between the two ends of its descents, Ga6–O5 breaks.", "unstable_mode_per_cm": "83i", "that_mode_mostly_changes": ["O5–Ga6"], "free_energy_at_25_C_kJ_per_mol": {"ωB97M-V": -9.5, "PBE0-D3(BJ)": -9.7, "r²SCAN-D4": -11.6, "LC-ωPBE-D3(BJ)": -4.9, "ωB97M-V in C-PCM": -25.9}, "energy_without_thermal_terms_by_ωB97M-V_kJ_per_mol": -86.8, "centre": "Ga6", "centre's_charge": 1.16, "centre's_neighbours": [{"atoms": "Ga6–O5", "group": "OH(Ga), which leaves", "length_ang": 2.693, "bond_order": 0.13, "charge": -0.88, "hydrogen_bonds_accepted": 0}, {"atoms": "Ga6–O7", "group": "OH", "length_ang": 1.864, "bond_order": 0.61, "charge": -0.86, "hydrogen_bonds_accepted": 1, "angle_from_the_leaving_atom": 78}, {"atoms": "Ga6–O8", "group": "OH", "length_ang": 1.831, "bond_order": 0.71, "charge": -0.93, "hydrogen_bonds_accepted": 0, "angle_from_the_leaving_atom": 75}, {"atoms": "Ga6–O9", "group": "OH₂", "length_ang": 1.947, "bond_order": 0.45, "charge": -0.72, "hydrogen_bonds_accepted": 0, "angle_from_the_leaving_atom": 81}, {"atoms": "Ga6–Br10", "group": "Br", "length_ang": 2.414, "bond_order": 0.81, "charge": -0.43, "hydrogen_bonds_accepted": 0, "angle_from_the_leaving_atom": 178}]}, {"point": "the products' complex", "molecules": "GaH₅O₄ + GaH₄O₃Br + 3 H₂O", "free_energy_at_25_C_kJ_per_mol": {"ωB97M-V": -32.3, "PBE0-D3(BJ)": -41.2, "r²SCAN-D4": -38.8, "LC-ωPBE-D3(BJ)": -33.3, "ωB97M-V in C-PCM": -46.2}, "energy_without_thermal_terms_by_ωB97M-V_kJ_per_mol": -106.9, "centre": "Ga6", "centre's_charge": 1.18, "centre's_neighbours": [{"atoms": "Ga6–O5", "group": "OH(Ga), which leaves", "length_ang": 3.812, "bond_order": 0, "charge": -0.86, "hydrogen_bonds_accepted": 1}, {"atoms": "Ga6–O7", "group": "OH", "length_ang": 1.844, "bond_order": 0.66, "charge": -0.89, "hydrogen_bonds_accepted": 1}, {"atoms": "Ga6–O8", "group": "OH", "length_ang": 1.851, "bond_order": 0.63, "charge": -0.86, "hydrogen_bonds_accepted": 1}, {"atoms": "Ga6–O9", "group": "OH₂", "length_ang": 1.916, "bond_order": 0.48, "charge": -0.73, "hydrogen_bonds_accepted": 0}, {"atoms": "Ga6–Br10", "group": "Br", "length_ang": 2.361, "bond_order": 0.9, "charge": -0.37, "hydrogen_bonds_accepted": 0}]}], "barrier": {"at_25_C_kJ_per_mol": {"ωB97M-V": 34.2, "PBE0-D3(BJ)": 38.6, "r²SCAN-D4": 35.2, "LC-ωPBE-D3(BJ)": 38.0, "ωB97M-V in C-PCM": 30.9}, "range_over_the_methods_kJ_per_mol": 7.7, "that_range_as_percent_of_ωB97M-V's_barrier": 23, "by_ωB97M-V_it_runs": "from intermediate 1 to saddle 2", "its_parts_by_ωB97M-V_kJ_per_mol": {"energy_in_a_vacuum": 79.0, "the_continuum": -48.3, "zero_point_energy": 0.2, "thermal_enthalpy": -2.8, "minus_T_times_entropy": 6.1}, "the_same_rise_by_the_structures'_B3LYP-D4_kJ_per_mol": 43.2}, "rates": [{"celsius": 25, "barrier_by_ωB97M-V_kJ_per_mol": 34.2, "log10_of_the_rate_per_second_with_1_mol_per_L_of_etchant_with_its_parts_together": {"ωB97M-V": 6.8, "PBE0-D3(BJ)": 6.0, "r²SCAN-D4": 6.6, "LC-ωPBE-D3(BJ)": 6.1, "ωB97M-V in C-PCM": 7.4}}, {"celsius": 80, "barrier_by_ωB97M-V_kJ_per_mol": 35.0, "log10_of_the_rate_per_second_with_1_mol_per_L_of_etchant_with_its_parts_together": {"ωB97M-V": 7.7, "PBE0-D3(BJ)": 7.0, "r²SCAN-D4": 7.5, "LC-ωPBE-D3(BJ)": 7.1, "ωB97M-V in C-PCM": 8.2}}], "net_reaction": {"about": "That bond's reaction with the neutral reagent, between separate molecules in the continuum with no explicit water, each at 1 mol/L but for water, which is pure. The form of [OH][Ga]([OH])(<-[OH2])[O][Ga]([OH])([OH])<-[OH2] that is used has OH(Ga) and OH(Ga)(Ga) in place of the named form's O(Ga)(Ga) and OH₂(Ga), since none was found that is clearly lower by ωB97M-V. Against eight measured equilibria, ωB97M-V's net reactions are 28 kJ/mol (109%) too favourable for the four in which HF replaces a borate's OH, and 6 (47%) off on average for the rest.", "smiles": "Br + [OH][Ga]([OH])(<-[OH2])[O][Ga]([OH])([OH])<-[OH2] >> [OH][Ga]([OH])(<-[OH2])[Br] + [OH][Ga]([OH])([OH])<-[OH2]", "free_energy_at_25_C_kJ_per_mol": {"ωB97M-V": -35.3, "PBE0-D3(BJ)": -34.6, "r²SCAN-D4": -28.6, "LC-ωPBE-D3(BJ)": -30.4, "CCSD(T)": -36.8, "ωB97M-V in C-PCM": -24.1}, "energy_without_thermal_terms_by_ωB97M-V_kJ_per_mol": -31.0}, "starts_in_the_search": 11611, "series": ["M(OH)₂(H₂O)–OM(OH)₂(H₂O), in which what changes is the element M", "Ga(OH)₂(H₂O) bound to a metal through O, in which what changes is the group that leaves", "Ga(OH)₂(H₂O)–OGa(OH)₂(H₂O) with each etchant"], "structures_ang": {"the separate cluster": ["O 1.829 2.489 -0.461", "Ga 1.471 0.730 -0.141", "O 2.714 -0.422 0.533", "O 0.746 0.030 -1.801", "O -0.100 0.501 0.913", "Ga -1.628 -0.670 0.683", "O -3.132 0.210 1.251", "O -1.444 -2.190 1.691", "O -1.469 -0.899 -1.173", "H 2.620 2.787 0.013", "H 3.601 -0.238 0.189", "H -0.212 -0.399 -1.641", "H 0.670 0.684 -2.516", "H -3.333 0.975 0.692", "H -0.655 -2.691 1.438", "H -0.054 0.915 1.790", "H -1.624 -1.813 -1.457"], "the reactants' complex": ["O 1.954 -2.219 -0.714", "Ga 0.105 -2.337 -0.500", "O -0.676 -2.184 -2.182", "O -0.164 0.467 3.361", "O -0.320 -0.613 0.214", "Ga 0.143 1.118 -0.586", "O -0.569 0.403 -2.379", "O 0.517 2.759 -1.401", "O 2.026 0.361 -0.917", "Br -3.082 -0.274 2.012", "O 0.789 1.741 1.260", "O -1.801 1.751 -0.165", "O -0.599 -3.693 0.505", "H 2.447 -2.567 0.045", "H -0.240 -2.724 -2.859", "H -2.291 1.243 0.534", "H -0.237 1.029 4.148", "H -0.615 -0.610 -2.436", "H 1.278 3.191 -0.987", "H 0.656 2.691 1.406", "H -1.129 -0.610 0.773", "H 2.117 -0.650 -0.848", "H -1.092 0.241 3.118", "H 0.419 1.270 2.070", "H -0.049 0.711 -3.138", "H -1.834 2.685 0.102", "H -0.132 -3.796 1.348", "H 2.379 0.618 -1.784"], "saddle 1": ["O -1.525 -0.863 -0.232", "Ga -0.077 0.041 -1.406", "O 1.459 1.121 -2.389", "O 0.979 -1.607 -1.487", "O 0.927 0.564 0.243", "Ga 1.215 -0.592 1.748", "O 2.175 -1.844 0.591", "O -0.303 -1.658 1.978", "O 2.560 -0.272 2.957", "Br -0.258 1.480 3.200", "O -1.021 -0.121 -3.019", "O -2.614 1.416 0.901", "O -1.013 1.899 -1.174", "H -1.118 -1.266 0.599", "H 1.634 0.800 -3.289", "H 1.609 -1.816 -0.456", "H 0.425 -2.382 -1.666", "H 2.174 -2.754 0.925", "H -0.861 -1.297 2.684", "H 2.260 0.374 3.613", "H 0.662 1.445 0.551", "H -3.459 1.835 1.126", "H -0.770 -0.936 -3.476", "H 2.311 1.094 -1.923", "H -2.152 -0.192 0.121", "H -2.039 1.498 1.697", "H -1.497 2.139 -1.980", "H -1.683 1.895 -0.436"], "intermediate 1": ["O -0.009 2.977 -1.140", "Ga 0.666 1.329 -0.742", "O 2.292 0.741 -1.370", "O 0.757 1.337 1.178", "O -0.525 -0.072 -1.195", "Ga -2.119 -0.561 -0.278", "O -1.530 -1.697 1.051", "O 2.635 -1.681 -0.256", "O -2.900 0.960 0.420", "Br -3.507 -1.635 -1.874", "O 0.966 -1.123 1.902", "O -1.431 2.234 2.227", "O 0.656 -2.271 -2.027", "H -0.025 3.141 -2.095", "H 2.988 1.409 -1.273", "H 0.866 0.384 1.541", "H -0.065 1.737 1.626", "H -2.221 -1.931 1.689", "H 1.579 -1.448 1.204", "H -3.236 1.557 -0.265", "H 3.544 -2.015 -0.243", "H 2.671 -0.768 -0.651", "H -2.045 1.815 1.557", "H 0.058 -1.418 1.623", "H -0.063 -0.893 -1.556", "H 1.419 -2.267 -1.399", "H -1.535 3.191 2.114", "H 0.112 -3.031 -1.769"], "saddle 2": ["O -1.558 -1.200 3.282", "Ga -0.568 -0.397 1.974", "O 0.056 -1.829 0.845", "O -1.434 0.794 0.818", "O 1.016 0.491 2.326", "Ga 2.353 1.021 0.049", "O 2.271 -0.840 0.019", "O 3.218 1.983 1.345", "O 0.631 1.789 -0.436", "Br 3.580 1.574 -1.956", "O -0.238 1.239 -2.837", "O -1.566 -2.605 -1.051", "O -2.298 -0.049 -1.583", "H -1.946 -0.551 3.889", "H 0.942 -1.518 0.434", "H 1.615 -0.039 2.873", "H -2.019 1.419 1.274", "H 2.620 -1.195 -0.813", "H 2.710 1.878 2.165", "H 0.373 1.614 -1.400", "H -0.179 1.494 0.099", "H -1.034 0.738 -2.528", "H 0.316 0.588 -3.295", "H -1.904 -1.729 -1.369", "H -1.103 -2.996 -1.808", "H -0.552 -2.147 0.102", "H -3.224 0.186 -1.746", "H -2.080 0.287 -0.671"], "the products' complex": ["O -0.767 -1.343 3.768", "Ga -0.819 -0.586 2.096", "O 0.029 -1.787 0.843", "O -2.470 -0.312 1.311", "O 0.197 0.974 2.107", "Ga 2.520 0.144 -0.799", "O 1.741 -0.518 -2.334", "O 2.505 -1.135 0.540", "O 1.383 1.503 -0.071", "Br 4.644 1.110 -1.155", "O -0.486 2.317 -1.679", "O -0.656 -1.591 -1.646", "O -2.413 0.486 -1.210", "H -1.308 -2.146 3.813", "H 1.030 -1.610 0.772", "H 0.810 1.013 2.857", "H -3.070 0.183 1.890", "H 1.746 0.117 -3.066", "H 3.125 -1.862 0.376", "H 0.924 1.279 0.830", "H 0.663 1.842 -0.700", "H -1.256 1.710 -1.518", "H -0.806 3.205 -1.458", "H -1.321 -0.865 -1.643", "H 0.182 -1.180 -1.986", "H -0.308 -1.737 -0.120", "H -3.309 0.555 -1.572", "H -2.511 0.236 -0.245"]}, "run_times": ["search by a learned potential (OrbMol-v2) plus a model of solvation (28 atoms): 684 s on 32 vCPUs (Intel Xeon).", "convergence of saddles, with the descents to their ends, by B3LYP-D4 in C-PCM water, in PySCF, 4 runs (28 atoms): 677 to 812 s each on 16 vCPUs (AMD EPYC, Intel Xeon).", "relaxation of the lowest candidates by B3LYP-D4 in C-PCM water, in PySCF, 5 runs (28 atoms): 294 to 794 s each on 16 vCPUs (AMD EPYC, Intel Xeon).", "search by a learned potential (OrbMol-v2) plus a model of solvation, 8 runs (11 to 28 atoms): 89 to 1,179 s each on 16 vCPUs (AMD EPYC, Intel Xeon).", "vibrations by B3LYP-D4 in C-PCM water, in PySCF, 8 runs (28 atoms): 783 to 1,229 s each on 32 vCPUs (AMD EPYC, Intel Xeon).", "def2-TZVPD single points in PySCF, in four functionals in SMD water, and in ωB97M-V also in C-PCM and a vacuum, 9 runs (28 atoms): 665 to 1,049 s each on 8 vCPUs (AMD EPYC, Intel Xeon).", "relaxation of the lowest candidates by B3LYP-D4 in C-PCM water, in PySCF, 2 runs (17 atoms): 190 to 328 s each on 8 vCPUs (Intel Xeon).", "vibrations by B3LYP-D4 in C-PCM water, in PySCF, 2 runs (17 atoms): 333 to 353 s each on 16 vCPUs (AMD EPYC, Intel Xeon).", "def2-TZVPD single points in PySCF, in four functionals in SMD water, and in ωB97M-V also in C-PCM and a vacuum, 6 runs (2 to 17 atoms): 16 to 477 s each on 4 vCPUs (AMD EPYC, Intel Xeon).", "relaxation of the lowest candidates by B3LYP-D4 in C-PCM water, in PySCF, 4 runs (2 to 11 atoms): 16 to 141 s each on 4 vCPUs (AMD EPYC).", "vibrations by B3LYP-D4 in C-PCM water, in PySCF, 4 runs (2 to 11 atoms): 7 to 268 s each on 4 vCPUs (AMD EPYC, Intel Xeon).", "search by a learned potential (OrbMol-v2) plus a model of solvation, 3 runs (2 to 10 atoms): 18 to 220 s each on 4 vCPUs (AMD EPYC)."]}